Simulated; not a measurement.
{"formula": "ZrIrAs", "space_group": "F-43m", "property": "large polarons", "method": {"name": "r²SCAN, by Fröhlich's model and Feynman's solution of it, from the band masses, the Born charges and the vibrations at Γ", "program": "dft", "known_error": "In our tests on six simple semiconductors and halides, the electrons' coupling lay within 20% of the value that follows from measurements in five (listed by Devreese, arXiv:cond-mat/0004497) and was half of it in CuCl (whose measured phonon we took from memory), and holes, edges of d or f bands and compounds of Pb, Bi or Po weren't tested."}, "notes": ["Spin–orbit coupling is left out. Where an edge is made of the levels of Ir or As, other than s levels, it can change that carrier's mass severalfold, and the other values change with the mass.", "Masses are in electron masses, at the polar phonons' energy from each band edge, and α is the Fröhlich coupling. The model leaves out short-range forces, which can trap a carrier whatever its α.", "The remaining notes are on the crystal's structure and ground state.", "With spin–orbit coupling a gap in r²SCAN is usually too narrow, so it needn't be nearer the real one than the gap without."], "caution": "Some of these results are doubtful; see the notes after them.", "structure": {"cell": {"a": 6.123}, "sites": [["Zr", "4a", 0, 0, 0], ["Ir", "4c", 0.25, 0.25, 0.25], ["As", "4b", 0.5, 0.5, 0.5]], "relaxed_in": "r²SCAN", "starting_structure": "a calculated one from the Materials Project"}, "values": {"electron_frohlich_coupling": 0.114, "electron_polaron_binding_meV": 3.1, "electron_polaron_mass_m_e": 0.11, "hole_frohlich_coupling": 0.248, "hole_polaron_binding_meV": 6.7, "hole_polaron_mass_m_e": 0.52, "mean_longitudinal_polar_phonon_meV": 27}, "ground_state": {"method": "r²SCAN", "program": "dft", "energy_above_hull_meV_per_atom": 0, "magnetic_order": "none"}, "notes_on_the_results": {"notes": ["ε∞ is 16.66 and ε₀ is 22.3, and 1/ε∞ − 1/ε₀, as a mean over directions, is 0.0152. The longitudinal polar modes that screen most lie between 22 and 29 meV.", "Electrons, at Γ: the conductivity mass is 0.11, and α uses ⟨√m⟩² = 0.11. Summed over the polar modes, α is 0.11, and with a mean phonon of 27 meV the length √(ħ/2mω) is 35.7 Å. The polaron is bound by 3.1 meV, and its mass is 0.11.", "Holes, at Γ: the conductivity mass is 0.49, and α uses ⟨√m⟩² = 0.52, over 3 bands. Summed over the polar modes, α is 0.25, and with a mean phonon of 27 meV the length √(ħ/2mω) is 16.5 Å. The polaron is bound by 6.7 meV, and its mass is 0.52. With the band's anisotropy, the coupling is taken to add to the polaron's mass as α = 0.28 would in a round band. By direction and band, the masses run from about 0.084 to 2.9 or more, so one mass stands for them only roughly. Another valley at L, 0.12 eV further from the gap, is left out.", "With so narrow a calculated gap, ε∞ and a light band's mass can be far off, and the polarons' values with them.", "The remaining notes are on the crystal's structure and ground state.", "At its size, the gap in r²SCAN is typically 20 to 40% too narrow, by our tests, and can be under half the real one."]}, "run_times": {"this_property": ["r²SCAN DFPT Γ-point phonons, permittivity and Born charges with their ground state (3 atoms, 9×9×9 k-mesh, further k-points of its own for the field's response): 32 s on 4 vCPUs (Intel Xeon Platinum 8488C).", "r²SCAN single point with band energies, 4 runs (3 atoms, 7×7×7 k-mesh): from 4 s (bands at 15 k-points) to 6 s (bands at 49 k-points) on 4 vCPUs (AMD EPYC), summing to 18 s.", "Together these used 3.3 vCPU-minutes."]}}